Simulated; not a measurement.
{"formula": "Pt2NiAl", "space_group": "Cmmm", "property": "plasma frequency and Fermi velocity", "method": {"name": "r²SCAN", "program": "The DFT code and BoltzTraP2 26.3.1", "known_error": "In our tests on 28 metals, its plasma frequencies missed the measured ones by 13% in the median and were mostly too high, most of all in the magnets Fe and FeSn, at 1.7 and 2.6 times the measured."}, "notes": ["BoltzTraP2 interpolated the bands from 580 irreducible k-points. The sums over the Fermi surface are at 300 K, without spin–orbit coupling. The plasma frequency is Drude's, unscreened. All electrons are taken to have one mean free path λ, which isn't calculated. Correlations that make electrons heavier are left out.", "These are the figures of the magnetic order that is given, and can change much with that order.", "The remaining notes are on the crystal's structure and ground state.", "r²SCAN can give a metal moments that are too large, or that the real one lacks, and can choose the wrong order."], "caution": "The crystal's structure or ground state is in some doubt; see the notes after the results.", "values": {"plasma_frequency_eV": 5.2, "rms_fermi_velocity_1e5_m_per_s": 4.99, "resistivity_times_mean_free_path_1e-16_ohm_m2": 10.2, "lowest_plasma_frequency_eV": 4.55, "highest_plasma_frequency_eV": 6.11, "resistivity_times_mean_free_path_along_best_axis_1e-16_ohm_m2": 8.33, "resistivity_times_mean_free_path_along_worst_axis_1e-16_ohm_m2": 11.6, "spin_polarisation_of_current_percent": 16}, "structure": {"cell": {"a": 5.519, "b": 6.965, "c": 2.826}, "sites": [["Pt", "4e", 0.25, 0.25, 0], ["Ni", "2c", 0.5, 0, 0.5], ["Al", "2d", 0, 0, 0.5]], "relaxed_in": "r²SCAN", "starting_structure": "a calculated one from the Alexandria database"}, "ground_state": {"method": "r²SCAN", "program": "dft", "energy_above_hull_meV_per_atom": 45, "magnetic_order": "ferromagnetic", "kind_of_order_is_decided_in_this_method": false}, "notes_on_the_results": {"notes": ["The plasma frequency is 6.11 eV along b, 4.80 along c and 4.55 along a, with a root mean square of 5.20.", "The resistivity times λ is 8.33 × 10⁻¹⁶ Ω m² along b, 11.4 along a and 11.6 along c, with a harmonic mean of 10.2.", "The mean plasma frequency is 3.96 eV for the majority spin and 3.37 eV for the minority spin, which add in squares. In these sums the two spins have 0.16 and 0.40 states per eV and atom, with root-mean-square velocities of 7.14 and 3.82 × 10⁵ m/s. With one relaxation time, the current's spin polarisation is 16%, in favour of the majority spin.", "The remaining notes are on the crystal's structure and ground state.", "The crystal lies 45 meV per atom above another structure of this formula, one from Alexandria in space group P4/mmm.", "The magnetic order is undecided, since the lowest states are too close to rank with confidence."]}, "run_times": {"this_property": ["r²SCAN single point with band energies, 3 runs (4 atoms, 4,608 k-points, spin-polarised): from 12 s (bands at 225 k-points) to 18 s (bands at 580 k-points) on 16 vCPUs, summing to 43 s.", "BoltzTraP2, band interpolation and Boltzmann transport, 2 runs (4 atoms, 9 bands): 13 s (225 irreducible k-points) and 14 s (580 irreducible k-points) on 4 vCPUs (AMD EPYC).", "Together these used 13 vCPU-minutes."]}}